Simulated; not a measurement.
{"series": "dissociative adsorption, as the crystal changes (reaction: Mg(C₅H₅)₂(g) → MgC₅H₅* + C₅H₅*; face: (11-20); cover of the other sites: none; site: two top atoms that face each other across a trough)", "what_changes": "the crystal", "about": "These values are gathered from the members' own records, and the series may have further members that aren't given here. A pair of members is compared in the methods that have both. The methods disagree on it if two put it in opposite orders, each by more than any stated margin, and it's otherwise too close to tell if one is within that margin. Signs are counted likewise. A percentage is null where the mean size is within the margin. Agreement between methods doesn't show that they're right.", "quantities": [{"quantity": "the adsorption energy, in eV", "methods_and_checks": ["Plane-wave PAW DFT on slabs in the DFT code, with no zero-point terms. A learned potential proposed the structures, r²SCAN+rVV10 converged them, and any other method is a single point on those. This sort of step missed our check against measurements. Against 3 measured activation energies of hydrides' and HCl's sticking on Si(001) and Ge(001), with zero-point terms added and the lowest of our mechanisms for each, r²SCAN+rVV10 was off by 0.33 eV on average (98% of their mean size), and too low in each. On the same structures the error was 0.26 eV (77%) in HSE06-D3(BJ), 0.21 eV (62%) in rev-vdW-DF2, 0.19 eV (57%) in RPBE. An apparent activation energy of sticking is only a rough measure of the saddle's energy from the gas. RPBE has no dispersion term, so can put a state that dispersion binds, as it does a large adsorbed molecule, far too high. The methods' agreement is therefore also counted without it."], "members": [{"member": "AlN, at two top atoms that face each other across a trough (bare Al and bare N)", "note": "Its own record lists a doubt. Its path starts with a bond already parted, so its barrier may be only a later part's.", "r²SCAN+rVV10": -1.98, "HSE06-D3(BJ)": -2.33, "rev-vdW-DF2": -1.81, "RPBE": -0.22, "ωB97M-V": -2.03}, {"member": "GaN, at two top atoms that face each other across a trough (bare Ga and bare N)", "note": "Its own record lists a doubt. Its path starts with one bond already parted, for which no saddle was located. ", "r²SCAN+rVV10": -1.88, "HSE06-D3(BJ)": -2.11, "rev-vdW-DF2": -1.62, "RPBE": 0.03, "ωB97M-V": -1.98}, {"member": "InN, at two top atoms that face each other across a trough (bare In and bare N)", "note": "Its own record lists a doubt. Its path starts with a bond already parted, so its barrier may be only a later part's.", "r²SCAN+rVV10": -2.08, "HSE06-D3(BJ)": -2.33, "rev-vdW-DF2": -1.73, "RPBE": -0.24}], "agreement": {"margin": 0.03, "all methods but RPBE": {"on_each_member's_sign": {"agree": 3, "disagree": 0}, "on_each_pair's_order": {"agree": 2, "disagree": 1}}, "all methods": {"on_each_member's_sign": {"agree": 2, "disagree": 0, "too_close_to_tell": 1}, "on_each_pair's_order": {"agree": 2, "disagree": 1}}, "HSE06-D3(BJ) against r²SCAN+rVV10": {"on_each_member's_sign": {"agree": 3, "disagree": 0}, "on_each_pair's_order": {"agree": 2, "disagree": 0, "too_close_to_tell": 1}, "mean_difference": -0.277, "mean_absolute_difference_as_percent_of_the_mean_size": 14.0, "mean_absolute_difference_in_changes_between_members_as_percent_of_their_mean_size": 60.0}, "rev-vdW-DF2 against r²SCAN+rVV10": {"on_each_member's_sign": {"agree": 3, "disagree": 0}, "on_each_pair's_order": {"agree": 2, "disagree": 1}, "mean_difference": 0.26, "mean_absolute_difference_as_percent_of_the_mean_size": 13.1, "mean_absolute_difference_in_changes_between_members_as_percent_of_their_mean_size": 90.0}, "ωB97M-V against r²SCAN+rVV10": {"on_each_member's_sign": {"agree": 2, "disagree": 0}, "on_each_pair's_order": {"agree": 1, "disagree": 0}, "mean_difference": -0.075, "mean_absolute_difference_as_percent_of_the_mean_size": 3.9, "mean_absolute_difference_in_changes_between_members_as_percent_of_their_mean_size": 50.0}, "RPBE against r²SCAN+rVV10": {"on_each_member's_sign": {"agree": 2, "disagree": 0, "too_close_to_tell": 1}, "on_each_pair's_order": {"agree": 2, "disagree": 0, "too_close_to_tell": 1}, "mean_difference": 1.84, "mean_absolute_difference_as_percent_of_the_mean_size": 92.8, "mean_absolute_difference_in_changes_between_members_as_percent_of_their_mean_size": 75.0}}}]}